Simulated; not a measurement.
{"formula": "DyNiGa4", "space_group": "Cmcm", "property": "electric field gradients and quadrupole couplings", "method": {"name": "r²SCAN", "program": "our DFT code", "known_error": "In our tests on 74 crystals, 83 quadrupole couplings of various elements lay typically 10% from the measured ones, and within 25% four times in five, though small ones can be far off."}, "notes": ["The gradients are for atoms at rest. Vzz is the tensor's principal value of largest size. A coupling is the size of eQVzz/h, for the isotope's tabulated quadrupole moment Q (Stone, IAEA, INDC(NDS)-0833, 2021). A site's number counts its element's sites in the structure's order.", "The gradient at Ni is less sure than the known error says. In our repeats of gradients over 0.3 × 10²¹ V/m² that passed our other checks, our DFT code's and VASP's sizes differed by over a quarter at 17 of 48 sites of Ni and 12 of 44 of Ir, against 4% of all others.", "In our tests on five metals of lanthanides with 4f in the core, each relaxed in both codes, our DFT code's and VASP's gradients at atoms other than the lanthanide and Pt differed by up to a quarter, and small ones and their asymmetries by more.", "Any hyperfine field from the 4f moments of Dy is left out.", "The remaining notes are on the crystal's structure and ground state.", "Dy is calculated as trivalent, with its 4f electrons held in the core, so their moment and levels are left out. Its PAW file is pslibrary's, regenerated with an added f projector that was set by agreement with VASP."], "caution": "Some of these results are doubtful; see the notes after them.", "values": {"sites": {"Dy": {"Vzz_1e21_V_per_m2": null}, "Ni": {"Vzz_1e21_V_per_m2": -1.72, "asymmetry": 0.3, "isotope": "61Ni", "quadrupole_coupling_size_MHz": 6.75, "highest_NQR_line_MHz": 3.42}, "Ga1": {"Vzz_1e21_V_per_m2": 5.07, "asymmetry": 0.88, "Vzz_axis": "at 47° to its shortest bond (to Ga)", "isotope": "69Ga", "quadrupole_coupling_size_MHz": 20.9, "highest_NQR_line_MHz": 11.8}, "Ga2": {"Vzz_1e21_V_per_m2": -10.7, "asymmetry": 0.17, "Vzz_axis": "along b (towards a neighbouring Ni)", "isotope": "69Ga", "quadrupole_coupling_size_MHz": 44.2, "highest_NQR_line_MHz": 22.2}, "Ga3": {"Vzz_1e21_V_per_m2": 6.44, "asymmetry": 0.71, "Vzz_axis": "at 49° to its shortest bond (to Ni)", "isotope": "69Ga", "quadrupole_coupling_size_MHz": 26.6, "highest_NQR_line_MHz": 14.4}}}, "structure": {"cell": {"a": 4.056, "b": 15.141, "c": 6.525}, "sites": [["Dy", "4c", 0, 0.3811, 0.25], ["Ni", "4c", 0, 0.7243, 0.25], ["Ga", "4a", 0, 0, 0], ["Ga", "4c", 0, 0.5713, 0.25], ["Ga", "8f", 0, 0.1861, 0.052]], "relaxed_in": "r²SCAN", "starting_structure": "a calculated one from the Materials Project"}, "ground_state": {"method": "r²SCAN", "program": "our DFT code", "energy_above_hull_meV_per_atom": 0, "magnetic_order_without_4f_moments": "none"}, "notes_on_the_results": {"notes": ["In 10²¹ V/m², Vzz comes out as +9.37 (asymmetry 0.10) at Dy. That isn't given as a value, since the 4f electrons are frozen as a round shell, which leaves out their own gradient.", "By Löwdin's projections, Ga1's p orbital along the axis of Vzz holds 0.60 electrons, and the two across it 0.72 each on average; Ga2's p orbital along the axis of Vzz holds 0.82 electrons, and the two across it 0.63 each on average; Ga3's p orbital along the axis of Vzz holds 0.68 electrons, and the two across it 0.81 each on average. These counts move charge from anions to cations, so they compare only between sites with like neighbours, and to about 0.03 electron. In our tests an imbalance of under 0.2 electron followed the gradient poorly.", "At Ni, a coarser mesh of k-points may change the gradient by up to a quarter, or by 0.04 × 10²¹ V/m² where it is small.", "Where the asymmetry is near 1, Vzz's sign and axis say little."]}, "run_times": {"this_property": ["Our DFT code, r²SCAN single point with electric field gradients, 2 runs (12 atoms): 16 s (480 k-points) and 20 s (1,080 k-points) on 16 vCPUs (AMD EPYC).", "Our DFT code, r²SCAN single point (12 atoms, 480 k-points): 22 s on 16 vCPUs (AMD EPYC).", "Together these used 15 vCPU-minutes."]}}